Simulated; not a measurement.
{"formula": "YbB6", "space_group": "Pm-3m", "property": "sound speeds, the Debye temperature, and rough estimates of the thermal conductivity", "method": {"name": "Christoffel's equation for sound, starting from the crystal as relaxed in AM05", "program": "VASP 6.6.1", "run_in": "AM05", "by_quantity": ["Debye temperature, longitudinal speed of sound, transverse speed of sound: AM05, from the elastic constants"], "in_general": "The elastic constants, from strained cells in the ground state's own method, give the speeds and the Debye temperature. Cahill's model gives the conductivity of a glass, and Slack's formula a rough one for the crystal, with no scattering calculated and the anharmonicity guessed from Poisson's ratio. In our test on 51 measured crystals, with r²SCAN's elastic constants, Slack's was typically off by a factor of 2.6, either way. The ground state's own program gives the stresses. Our own scripts fit the elastic constants to them, and apply the published formulas."}, "structure": {"cell": {"a": 4.095}, "sites": [["Yb", "1a", 0, 0, 0], ["B", "6f", 0.2001, 0.5, 0.5]], "relaxed_in": "AM05", "starting_structure": "a calculated one from the Materials Project"}, "values": {"longitudinal_sound_speed_of_a_polycrystal_in_km/s": 6.79, "shear_sound_speed_of_a_polycrystal_in_km/s": 3.71, "Debye_mean_of_the_sound_speeds_in_km/s": 3.69, "highest_sound_speed_in_any_direction_in_km/s": 8.9, "lowest_sound_speed_in_any_direction_in_km/s": 2.39, "acoustic_impedance_of_a_polycrystal_in_MRayl": 39.0, "Debye_temperature_from_the_elastic_constants_in_K": 514, "least_lattice_thermal_conductivity_at_300_K_by_Cahill's_model_in_W/(m_K)": 1.37, "lattice_thermal_conductivity_at_300_K_by_Slack's_formula_in_W/(m_K)": null}, "notes_on_the_results": {"notes": ["Sound, from the elastic constants by VASP's AM05: in a polycrystal 6.79 km/s lengthwise and 3.71 in shear, from a bulk modulus of 159 GPa, a shear modulus of 79.2 GPa and a density of 5.75 g/cm³. Its acoustic impedance is 39.0 MRayl.", "The three waves' speeds in km/s are 8.90, 2.39 and 2.39 along a. Over all directions they range from 2.39 to 8.90.", "Debye temperature: 514 K, from a mean speed of 3.69 km/s, which is over the single crystal's directions and weights the slowest waves most.", "Cahill's model gives 1.37 W/(m K) at 300 K for the conductivity that its lattice would have as a glass, which is roughly the least that it could have.", "In AM05 it is a metal, whose electrons carry and scatter heat, so Slack's estimate is left out."]}, "run_times": {"this_calculation": ["The learned potential PET-OMat, finite-difference Hessian to precondition DFT's relaxation, 2 runs (7 atoms): 13 to 15 s each on 4 vCPUs (Intel Xeon).", "VASP, AM05 relaxation in a fixed cell for the elastic constants, 2 runs (7 atoms, 17×17×17 k-mesh, 4 steps): 8.4 to 10 min each on 16 vCPUs.", "Together these used 5.0 vCPU-hours."]}}